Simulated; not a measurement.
{"formula": "Rb4NaMg3F12", "space_group": "Im-3m", "property": "Bader charges", "method": {"name": "r²SCAN, with Bader's analysis of the density", "program": "our DFT code", "known_error": "In our tests on over 100 crystals, our DFT code's and VASP's mean charges of an element differed by 0.01 e in the median, and by about 0.3 e at most, in perchlorates, where our DFT code's match a calculation with all the electrons."}, "notes": ["A Bader charge is not an oxidation state: in a salt it's usually smaller, and in an alloy it also counts how the atoms share the space.", "Our own script averages the atoms' charges, and gives any maximum of the density on a bond between two like atoms of a non-metal or metalloid to those atoms.", "Electrons between the atoms, as in an electride, count as an atom's unless the density has a maximum there.", "The remaining notes are on the crystal's structure and ground state.", "Without a U, r²SCAN can turn an insulating oxide or halide with moments into a metal.", "r²SCAN can give a metal moments that are too large, or that the real one lacks, and can choose the wrong order."], "caution": "The crystal's structure or ground state is in some doubt; see the notes after the results.", "values": {"mean_charges_e": {"Rb": 0.9, "Na": 0.9, "Mg": 1.79, "F": -0.82}, "mean_basin_volumes_Å3": {"Rb": 22.2, "Na": 7.4, "Mg": 4.6, "F": 14.6}}, "structure": {"cell": {"a": 8.288}, "sites": [["Rb", "8c", 0.25, 0.25, 0.25], ["Na", "2a", 0, 0, 0], ["Mg", "6b", 0, 0.5, 0.5], ["F", "12d", 0.25, 0, 0.5], ["F", "12e", 0.2686, 0, 0]], "relaxed_in": "r²SCAN", "starting_structure": "a calculated one from the Alexandria database"}, "ground_state": {"method": "r²SCAN", "program": "our DFT code", "energy_above_hull_meV_per_atom": 25, "magnetic_order": "ferromagnetic", "kind_of_order_is_decided_in_this_method": false}, "notes_on_the_results": {"notes": ["The remaining notes are on the crystal's structure and ground state.", "The magnetic order is undecided, since the lowest states are too close to rank with confidence.", "The ground state's Fermi level lies less than 0.1 eV below a gap of about 8.2 eV, with 1 hole between them for every 20 atoms. A functional without exact exchange, or a high symmetry, can spread out a carrier that the real crystal traps."]}, "run_times": {"this_property": ["Our DFT code, r²SCAN single point with Bader charges (20 atoms, 7×7×7 k-mesh, spin-polarised): 18 s on 16 vCPUs (Intel Xeon)."]}}